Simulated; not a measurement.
{"formula": "Zr5HgIn4", "space_group": "P4/mmm", "property": "plasma frequency and Fermi velocity", "method": {"name": "r²SCAN", "program": "The DFT code and BoltzTraP2 26.3.1", "known_error": "In our tests on 28 metals, its plasma frequencies missed the measured ones by 13% in the median and were mostly too high, most of all in the magnets Fe and FeSn, at 1.7 and 2.6 times the measured."}, "notes": ["BoltzTraP2 interpolated the bands from 264 irreducible k-points. The sums over the Fermi surface are at 300 K, without spin–orbit coupling. The plasma frequency is Drude's, unscreened. All electrons are taken to have one mean free path λ, which isn't calculated. Correlations that make electrons heavier are left out."], "values": {"plasma_frequency_eV": 4.39, "rms_fermi_velocity_1e5_m_per_s": 5.16, "resistivity_times_mean_free_path_1e-16_ohm_m2": 13.8, "lowest_plasma_frequency_eV": 2.83, "highest_plasma_frequency_eV": 4.99, "resistivity_times_mean_free_path_along_best_axis_1e-16_ohm_m2": 10.8, "resistivity_times_mean_free_path_along_worst_axis_1e-16_ohm_m2": 30.5}, "structure": {"cell": {"a": 3.142, "c": 22.053}, "sites": [["Zr", "1a", 0, 0, 0], ["Zr", "2g", 0, 0, 0.2022], ["Zr", "2g", 0, 0, 0.4023], ["Hg", "1d", 0.5, 0.5, 0.5], ["In", "2h", 0.5, 0.5, 0.101], ["In", "2h", 0.5, 0.5, 0.3024]], "relaxed_in": "r²SCAN", "starting_structure": "a calculated one from the Alexandria database"}, "ground_state": {"method": "r²SCAN", "program": "dft", "energy_above_hull_meV_per_atom": 0, "magnetic_order": "none"}, "notes_on_the_results": {"notes": ["The plasma frequency is 4.99 eV in the ab plane and 2.83 along c, with a root mean square of 4.39.", "The resistivity times λ is 10.8 × 10⁻¹⁶ Ω m² in the ab plane and 30.5 along c, with a harmonic mean of 13.8."]}, "run_times": {"this_property": ["r²SCAN single point with band energies (10 atoms, 196 k-points, bands at 63 k-points): 18 s on 4 vCPUs (AMD EPYC).", "r²SCAN single point with band energies, 4 runs (10 atoms, 196 k-points): from 8 s (bands at 108 k-points) to 15 s (bands at 320 k-points) on 16 vCPUs (AMD EPYC), summing to 50 s.", "BoltzTraP2, band interpolation and Boltzmann transport, 3 runs (10 atoms): from 6 s (9 bands, 63 irreducible k-points) to 7 s (10 bands, 264 irreducible k-points) on 4 vCPUs (AMD EPYC), summing to 19 s.", "Together these used 16 vCPU-minutes."]}}